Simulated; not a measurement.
{"property": "adsorption energy", "adsorbate": "SiH2I2", "adsorbate_name": "diiodosilane", "adsorbate_formula": "H2I2Si", "surface": "bare rutile TiO₂(110)", "series": ["Adsorption of the disubstituted silanes, SiH2X2, on bare rutile TiO₂(110), changing the group X", "Adsorption of SiH2I2 on rutile TiO₂(110), changing how the surface is ended"], "definition": "The energy of the slab with one adsorbate, less those of the relaxed clean slab and the free adsorbate, so that a negative one means binding. It has no zero-point, thermal or spin–orbit term.", "method": "Plane-wave PAW DFT in our DFT code, with a dipole correction and Gaussian smearing of 0.01 eV, extrapolated to none. r²SCAN+rVV10 relaxed the slabs at a cutoff of 570 eV with a shifted 2×2 mesh. rev-vdW-DF2, RPBE-D3, HSE06-D3 and ωB97M-V are self-consistent single points on those structures, at 510 eV (570 for ωB97M-V). D3 is the dftd3 library's, with zero damping for RPBE and Becke–Johnson damping for HSE06. VASP 6.6.1 repeated the main single points at 600 eV, from two starts of the spins and with a free moment. The free adsorbate is in a box, at Γ. Our DFT code's cutoffs are the middle of a smooth edge, and its single points have its search for lower electronic states. The slab's runs have no spin, and that with the adsorbate was tested for a magnetic state.", "slab": "The slab was cut from the bulk crystal, with 3 trilayers, of which the lowest is held. Its back has split water, which stands in for the crystal below. Its cell has 78 O, 12 H and 36 Ti, and one adsorbate on one side, which is 0.87 per nm².", "search": "The learned potential PET-MAD with D3 proposed poses from 80 starts and 48 further moves, and a second search proposed other sites for a product. DFT took a few steps in 10 trials, and went on to relax 3. The search was for the whole molecule, and didn't look for its reactions, whose products may lie much lower. Starts were put in contact, so a barrier may lie between the gas and a structure here.", "known_errors": "Against 25 measured energies of small molecules on bare MgO, TiO₂ and ZnO, r²SCAN+rVV10 passed our check. It missed them by 0.12 eV on average (20% of their mean), always binding too strongly, and changes between like cases by 0.08 eV (23%). The other methods' errors in the energies were 9% in rev-vdW-DF2, 17% in RPBE-D3, 24% in HSE06-D3 and 19% in ωB97M-V. None of those adsorbates had I or Si, so this case counts as unchecked. In 76 adsorptions of molecules on silicon and, less often, its oxide and nitride, mostly weak ones, the mean differences from our values corrected to CCSD(T) were 8% (0.05 eV) for r²SCAN+rVV10, 10% for rev-vdW-DF2, 12% for ωB97M-V, 15% for RPBE-D3 and 17% for HSE06-D3. In 70 random cases, two searches that were at least as thorough as this one differed by over 0.05 eV in five (by up to 1.2 eV, or about 50%), and in a sixth only one of them found a minimum with the molecule whole. So a lower structure is missed in a few per cent or more. In 25 cases, 1.3 to 2 times the area moved the energy by 0.02 eV on average (1%), and 0.19 at most. In 27 cases on nine crystalline faces, a slab half as thick again moved it by 0.01 eV on average (1%) and 0.08 at most, but on rutile TiO₂(110) the thickness moved it by up to 0.3 eV (12%).", "notes": ["Binding on this face swings with the number of layers. On the bare slab, split water is bound about 0.1 eV (8%) more strongly than the mean for six and seven layers, and NH₃ within 2% of it. The slab's highest filled level lies in its lower half, about 0.3 eV inside the upper half's gap."], "adsorption_energy_eV": {"r²SCAN+rVV10": -0.9, "rev-vdW-DF2": -0.76, "RPBE-D3": -0.8, "HSE06-D3": -1.27, "ωB97M-V": -1.01, "r²SCAN+rVV10 in VASP": -0.89}, "agreement": "The 5 functionals agree on the sign. They span 0.51 eV, or 57% of r²SCAN+rVV10's value.", "lower_product_from_another_start": {"about": "So in r²SCAN+rVV10 the whole adsorbate is at best metastable. The barrier to this wasn't calculated and may be high, and other products may lie lower.", "binding": "It is split into H2ISi (bonded to the surface's O and Ti) and I (bonded to the surface's Ti). Within the adsorbate 1 I–Si bond opened.", "energy_from_the_same_zero_eV": {"r²SCAN+rVV10": -2.28, "rev-vdW-DF2": -1.99, "RPBE-D3": -1.93, "HSE06-D3": -2.66, "ωB97M-V": -2.39}}, "log10_of_the_desorption_rate_per_s": {"about": "Only an estimate, which takes the binding energy for the barrier. Its prefactor of 1e16 per second is assumed, and could be off by two or three powers of ten. Each 0.1 eV of error in the energy is about another, and r²SCAN+rVV10 mostly binds too strongly, so the true rate is probably higher, and may lie outside the range. A reaction may come first.", "150 °C": {"r²SCAN+rVV10": 5, "range_over_the_functionals": [1, 7]}, "300 °C": {"r²SCAN+rVV10": 8, "range_over_the_functionals": [5, 9]}}, "in_r²SCAN+rVV10": {"geometry": {"about": "A bond here is a distance within 0.4 Å of the sum of two covalent radii, or 0.3 Å with H.", "binding": "2 of its I are each bonded to 1 Ti of the surface.", "bonds_to_the_surface": {"adsorbate I (which had bonds to 1 Si) to surface Ti (which had bonds to 5 O)": {"ang": [3.3, 3.31], "bond_index_ICOBI": [null, null]}}, "height_of_its_lowest_I_over_the_outermost_O_ang": 1.88, "its_most_changed_bonds_free_and_adsorbed_ang": {"I–Si": [[2.435, 2.447], [2.435, 2.447]], "Si–H": [[1.475, 1.47], [1.475, 1.475]]}, "largest_move_in_the_slab_but_for_H_ang": {"O": 0.05}, "shortest_distance_to_its_periodic_images_ang": 7.91}, "parts_of_the_energy_eV": {"straining_the_slab": 0.08, "straining_the_adsorbate": 0.03, "joining_the_two_in_those_shapes": -1.01}, "rVV10's_term_within_the_whole_eV": -0.48, "bader_charges_e": {"net_on_the_adsorbate's_atoms": 0.13, "at_its_closest_bonds_before_and_after": {"adsorbate I (which had bonds to 1 Si)": [-0.59, -0.54], "surface Ti (which had bonds to 5 O)": [2.33, 2.32]}}, "dipole_of_the_free_adsorbate_debye": 0.78, "shift_of_the_vacuum_level_on_adsorption_eV": -0.73, "vibrations": {"about": "Harmonic and unscaled. The slab is fixed but for atoms bonded to the adsorbate (unless 6.5 or more times as heavy as their partner), so some modes are partly the slab's. The zero-point change is with all of it fixed. The adsorbed list has only modes with over 12% of their kinetic energy on the adsorbate, so it may lack the I–Ti stretching against the surface, in which mostly the slab's lighter atom moves. Modes against the surface are rough, and those under 100 cm⁻¹ aren't listed.", "free_per_cm": [2261, 2242, 929, 792, 664, 497, 395, 326], "adsorbed_per_cm": [2303, 2252, 914, 755, 626, 500, 379, 330, 329, 329, 102], "change_of_zero_point_energy_on_adsorption_eV": 0.01}, "other_relaxed_structures": [{"binding": "1 of its I is bonded to 1 Ti of the surface.", "closest_bonds": ["adsorbate I (which had bonds to 1 Si) to surface Ti (which had bonds to 5 O), 3.25 Å"], "energy_from_the_same_zero_eV": -0.75}], "structure": {"about": "In Å, from the slab's nearest atom, with z along the outward normal.", "cell_ang": [[10.972, 0.0, 0.0], [3.312, 10.46, 0.0], [0.0, 0.0, 31.0]], "adsorbate": ["Si -0.06 2.57 2.64", "H 0.73 1.48 2.07", "H -0.08 2.59 4.12", "I -2.38 2.43 1.88", "I 0.78 4.74 1.88"], "nearest_atoms_of_the_slab": ["O 0.00 0.00 0.00", "O 2.38 1.75 0.00", "Ti 1.20 0.86 -1.08", "Ti -1.91 2.60 -1.39", "Ti 0.48 4.35 -1.39", "O -3.84 2.71 -1.14", "O 0.96 6.22 -1.14", "O 0.00 2.49 -1.11", "O 2.41 4.24 -1.16", "O -2.39 0.73 -1.16", "O -3.82 5.21 0.00", "O -1.44 6.96 0.00", "O -1.44 4.47 -1.14"]}}, "orbital_levels_from_the_vacuum_eV": {"about": "A thin slab's edges differ from a thick crystal's, and may be those of either face. An empty level within 1.2 eV of the vacuum is left out.", "r²SCAN+rVV10": {"clean_slab_over_the_whole_zone": {"highest_filled": -7.53, "lowest_empty": -5.3}, "free_adsorbate": {"highest_filled": -6.93, "lowest_empty": -2.03}, "clean_slab_on_the_mesh": {"highest_filled": -7.59, "lowest_empty": -5.22}, "with_the_adsorbate_on_the_mesh": {"highest_filled": -6.86, "lowest_empty": -4.47, "shares_of_those_on_the_adsorbate": [0.0, 0.0]}}, "HSE06": {"clean_slab_over_the_whole_zone": {"highest_filled": -8.26, "lowest_empty": -4.88}, "free_adsorbate": {"highest_filled": -7.38, "lowest_empty": -1.9}, "clean_slab_on_the_mesh": {"highest_filled": -8.33, "lowest_empty": -4.82}, "with_the_adsorbate_on_the_mesh": {"highest_filled": -7.45, "lowest_empty": -4.08, "shares_of_those_on_the_adsorbate": [0.93, 0.0]}}}, "runs_below": "They are those on the slab with its adsorbate, and any that ran out of memory. The references' had like inputs, and are left out with their warnings. The first steps were stopped after six on purpose, which our DFT code can call a failure.", "run_times": ["search for poses with the learned potential PET-MAD-S 1.6.0 and D3 (131 atoms): 1,080 s on 16 vCPUs (AMD EPYC).", "r²SCAN+rVV10 first steps from several poses in our DFT code, 3 runs (131 atoms): 425 to 3,250 s each on 8 vCPUs (AMD EPYC, Intel Xeon).", "r²SCAN+rVV10 relaxation in our DFT code, 2 runs (131 atoms): 113 to 739 s each on 8 vCPUs (Intel Xeon).", "relaxations with a learned potential, and not DFT (131 atoms): 27 s on one shared H100.", "r²SCAN+rVV10 forces at displaced structures, for vibrations, in our DFT code (131 atoms): 3,245 s on 8 vCPUs (AMD EPYC).", "r²SCAN+rVV10 single point in our DFT code, 3 runs (131 atoms): 736 to 1,018 s each on 16 vCPUs (AMD EPYC, Intel Xeon).", "rev-vdW-DF2 and RPBE single points in our DFT code, 2 runs (131 atoms): 251 to 447 s each on 8 vCPUs (Intel Xeon).", "HSE06 single point in our DFT code, 2 runs (131 atoms): 1,698 to 2,650 s each on 16 vCPUs (Intel Xeon).", "run in our DFT code that needed more memory, 2 runs: 1,686 to 4,288 s each on 16 vCPUs (AMD EPYC, Intel Xeon).", "ωB97M-V single point in our DFT code, 2 runs (131 atoms): 2,487 to 2,917 s each on 32 vCPUs (Intel Xeon)."]}